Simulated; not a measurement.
{"formula": "ScHfPt4In2", "space_group": "P-6m2", "property": "plasma frequency and Fermi velocity", "method": {"name": "r²SCAN", "program": "The DFT code and BoltzTraP2 26.3.1", "known_error": "In our tests on 28 metals, its plasma frequencies missed the measured ones by 13% in the median and were mostly too high, most of all in the magnets Fe and FeSn, at 1.7 and 2.6 times the measured."}, "notes": ["BoltzTraP2 interpolated the bands from 135 irreducible k-points. The sums over the Fermi surface are at 300 K, without spin–orbit coupling. The plasma frequency is Drude's, unscreened. All electrons are taken to have one mean free path λ, which isn't calculated. Correlations that make electrons heavier are left out."], "values": {"plasma_frequency_eV": 4.5, "rms_fermi_velocity_1e5_m_per_s": 5.1, "resistivity_times_mean_free_path_1e-16_ohm_m2": 13.4, "lowest_plasma_frequency_eV": 3.51, "highest_plasma_frequency_eV": 4.92, "resistivity_times_mean_free_path_along_best_axis_1e-16_ohm_m2": 11.4, "resistivity_times_mean_free_path_along_worst_axis_1e-16_ohm_m2": 21.2}, "structure": {"cell": {"a": 4.47, "c": 8.593}, "sites": [["Sc", "1a", 0, 0, 0], ["Hf", "1d", "1/3", "2/3", 0.5], ["Pt", "2g", 0, 0, 0.3434], ["Pt", "2h", "1/3", "2/3", 0.1616], ["In", "2i", "2/3", "1/3", 0.2423]], "relaxed_in": "r²SCAN", "starting_structure": "a calculated one from the Open Quantum Materials Database"}, "ground_state": {"method": "r²SCAN", "program": "dft", "energy_above_hull_meV_per_atom": 50, "magnetic_order": "none"}, "notes_on_the_results": {"notes": ["The plasma frequency is 4.92 eV in the ab plane and 3.51 along c, with a root mean square of 4.50. On their own k-mesh, these sums have 0.55 states per eV and atom at the Fermi level.", "The resistivity times λ is 11.4 × 10⁻¹⁶ Ω m² in the ab plane and 21.2 along c, with a harmonic mean of 13.4."]}, "run_times": {"this_property": ["r²SCAN single point with band energies, 2 runs (8 atoms, 405 k-points): 21 s (bands at 64 k-points) and 27 s (bands at 135 k-points) on 4 vCPUs (AMD EPYC).", "r²SCAN single point with band energies (8 atoms, 405 k-points, bands at 320 k-points): 19 s on 16 vCPUs (AMD EPYC).", "BoltzTraP2, band interpolation and Boltzmann transport, 2 runs (8 atoms, 5 bands): 6 s (64 irreducible k-points) and 6 s (135 irreducible k-points) on 4 vCPUs (AMD EPYC).", "Together these used 9.1 vCPU-minutes."]}}